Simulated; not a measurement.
{"formula": "LiMgBi", "space_group": "F-43m", "property": "infrared spectrum", "method": {"name": "r²SCAN+rVV10, from the harmonic vibrations at Γ and the Born charges, with the response to a field in r²SCAN", "program": "dft", "known_error": "In our tests of r²SCAN on 200 measured infrared and Raman lines of 41 crystals, half of the frequencies were within 1.6% and nine in ten within 7%, soft ones worst, but no intensity was compared with a measurement."}, "notes": ["By symmetry, the optical modes are 2T2, seen in both Raman and infrared spectra.", "Only a few kinds of bond are examined in naming a mode's motion, so it may also stretch others.", "The lines are at their harmonic, transverse frequencies. Stability away from Γ wasn't calculated. Intensities are areas, averaged over directions and for a mole of the formula as it's written. A relative one has the largest as 100. Only the main shares of the kinetic energy are given.", "The remaining notes are on the crystal's structure and ground state.", "The ground state's two gaps alone don't show whether spin–orbit coupling has inverted the bands.", "Without spin–orbit coupling, the gap in r²SCAN+rVV10 of a compound of Pb, Bi or Po can be far wider than the real one, as it is in PbTe and Bi₂Te₃.", "With spin–orbit coupling a gap in r²SCAN+rVV10 is usually too narrow, unless the bands are inverted, so it needn't be nearer the real one than the gap without."], "caution": "Some of these results are doubtful; see the notes after them.", "structure": {"cell": {"a": 6.751}, "sites": [["Li", "4a", 0, 0, 0], ["Mg", "4b", 0.5, 0.5, 0.5], ["Bi", "4c", 0.25, 0.25, 0.25]], "relaxed_in": "r²SCAN+rVV10", "starting_structure": "a calculated one from the Materials Project"}, "values": {"infrared_active_lines": 2, "strongest_line_cm-1": 204, "its_intensity_km_per_mol": 778, "total_intensity_km_per_mol": 929, "highest_polar_longitudinal_frequency_cm-1": 279, "lines": [{"frequency_cm-1": 204, "symmetry": "T2", "relative_intensity": 100, "raman_active": true, "kinetic_energy": "Mg 76%", "motion": "stretches Mg–Bi"}, {"frequency_cm-1": 267, "symmetry": "T2", "relative_intensity": 19, "raman_active": true, "kinetic_energy": "Li 86%", "motion": "stretches Li–Bi"}]}, "ground_state": {"method": "r²SCAN+rVV10", "program": "dft", "energy_above_hull_meV_per_atom": 0, "magnetic_order": "none"}, "notes_on_the_results": {"notes": ["The Born charges, as means over directions and each element's atoms, are 1.00 for Li, 1.81 for Mg and −2.81 for Bi. A flat surface's strongest phonon polariton, at which the permittivity is −1, lies at 235 cm⁻¹.", "Spin–orbit coupling more than halves the gap in r²SCAN+rVV10, so these values, which leave it out, may be far off."]}, "run_times": {"this_property": ["r²SCAN+rVV10 finite-difference Γ-point phonons with their ground state (3 atoms, 7×7×7 k-mesh): 20 s on 4 vCPUs (AMD EPYC).", "r²SCAN DFPT permittivity and Born charges with their ground state (3 atoms, 7×7×7 k-mesh, 11×11×11 k-mesh for the density and further k-points of its own for the field's response): 21 s on 4 vCPUs (AMD EPYC).", "Together these used 2.7 vCPU-minutes."]}}